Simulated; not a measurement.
{"formula": "Mo4O11", "space_group": "Cc", "property": "magnetic ground state among collinear orders", "method": {"name": "r²SCAN+U (U = 2.7 eV on Mo)", "program": "dft", "known_error": "On oxides and halides with a U in our tests, it told rightly whether a magnet has a net moment or is an antiferromagnet in 158 of 184, missed measured ordered moments by 0.3 μB on average, and gave an order to 10 of 11 that really have none. Its competing phases and elements may have used one too. Put on one zero, their energies agreed within 0.13 meV per atom in nine of ten, but about one magnetic run in fifty ended in another state."}, "notes": ["The moments are spins alone, and a site's is that within a sphere whose radius is about 0.4 of its atom's shortest bond. That holds only a third to three quarters of a 4d or 5d ion's spin.", "A label such as Mo13 counts that element's sites, in the structure's order.", "The gap in r²SCAN+U may be too narrow, but a U on Mo or W can also open a gap in a crystal that is really a metal.", "With a U, an order of the d orbitals can distort a crystal far more than it really does."], "caution": "Some of these results are doubtful; see the notes after them.", "values": {"magnetic_order": "ferrimagnetic", "kind_of_order_is_decided_in_this_method": true, "net_moment_μB_per_formula_unit": 0.5, "magnetisation_T": 0.025, "site_moments_μB": {"Mo13": 0.07, "Mo12": 0.04, "Mo8": 1.27, "Mo7": -1.12, "Mo4": 0.36, "Mo3": 0.37, "Mo1": 0.05, "Mo2": -0.04, "O27": -0.06, "O28": 0.07, "O26": -0.07, "O25": 0.07, "O38": -0.04, "O39": -0.04, "O23": -0.07, "O24": 0.08, "O35": -0.03, "O11": -0.11, "O12": 0.09, "O4": 0.09, "O3": -0.1, "O9": -0.05, "O10": 0.05}, "list_of_orders": [{"order": "the ground state's order (spins opposed in all of the Mo–Mo pairs at 5.50 Å, all at 6.79 Å and none at 12.37 Å)", "energy_meV_per_magnetic_atom": -8.6}, {"order": "spins opposed in all of the Mo–Mo pairs at 5.50 Å, all at 6.79 Å and half at 12.37 Å", "energy_meV_per_magnetic_atom": -8.3}, {"order": "spins opposed in all of the Mo–Mo pairs at 5.50 Å, all at 6.79 Å and all at 12.37 Å", "energy_meV_per_magnetic_atom": -8.0}, {"order": "spins opposed in none of the Mo–Mo pairs at 5.50 Å, none at 6.79 Å and all at 12.37 Å", "energy_meV_per_magnetic_atom": -0.2}, {"order": "parallel spins", "energy_meV_per_magnetic_atom": 0}]}, "structure": {"cell": {"a": 13.581, "b": 11.024, "c": 24.73, "beta": 93.73}, "sites": [["Mo", "4a", 0.0004, 0.0032, 0], ["Mo", "4a", 0, 0.4968, 0.5], ["Mo", "4a", 0.0056, 0.2441, 0.3236], ["Mo", "4a", 0.0056, 0.2527, 0.8237], ["Mo", "4a", 0.1637, 0.2468, 0.2036], ["Mo", "4a", 0.1637, 0.2542, 0.7037], ["Mo", "4a", 0.1646, 0.494, 0.3824], ["Mo", "4a", 0.1666, 0.0058, 0.8832], ["Mo", "4a", 0.1731, 0.24, 0.557], ["Mo", "4a", 0.1731, 0.2615, 0.057], ["Mo", "4a", 0.332, 0.4918, 0.266], ["Mo", "4a", 0.3335, 0.2572, 0.9378], ["Mo", "4a", 0.3336, 0.0079, 0.7662], ["Mo", "4a", 0.3336, 0.243, 0.4379], ["Mo", "4a", 0.4896, 0.0114, 0.6467], ["Mo", "4a", 0.4916, 0.4887, 0.1463], ["O", "4a", 0.0514, 0.3492, 0.1574], ["O", "4a", 0.0529, 0.1509, 0.6576], ["O", "4a", 0.0706, 0.1218, 0.8465], ["O", "4a", 0.0712, 0.3789, 0.3478], ["O", "4a", 0.0722, 0.3936, 0.6636], ["O", "4a", 0.0735, 0.1068, 0.1639], ["O", "4a", 0.0807, 0.247, 0.2561], ["O", "4a", 0.0811, 0.26, 0.7563], ["O", "4a", 0.0835, 0.0066, 0.948], ["O", "4a", 0.0828, 0.4933, 0.4483], ["O", "4a", 0.0845, 0.1308, 0.3526], ["O", "4a", 0.0849, 0.3703, 0.8538], ["O", "4a", 0.0894, 0.3566, 0.5403], ["O", "4a", 0.0907, 0.1437, 0.0394], ["O", "4a", 0.1113, 0.4008, 0.0467], ["O", "4a", 0.1124, 0.0999, 0.5459], ["O", "4a", 0.2179, 0.2471, 0.1261], ["O", "4a", 0.2181, 0.2537, 0.6261], ["O", "4a", 0.2283, 0.1206, 0.7213], ["O", "4a", 0.2291, 0.3809, 0.2198], ["O", "4a", 0.2456, 0.1332, 0.2267], ["O", "4a", 0.2465, 0.3683, 0.7253], ["O", "4a", 0.2481, 0.1451, 0.9141], ["O", "4a", 0.2491, 0.3552, 0.4131], ["O", "4a", 0.2489, 0.4942, 0.3182], ["O", "4a", 0.251, 0.0056, 0.8185], ["O", "4a", 0.2629, 0.1129, 0.42], ["O", "4a", 0.2631, 0.387, 0.9187], ["O", "4a", 0.2717, 0.2489, 0.5144], ["O", "4a", 0.2722, 0.2561, 0.0145], ["O", "4a", 0.3895, 0.0044, 0.6888], ["O", "4a", 0.3924, 0.4953, 0.1882], ["O", "4a", 0.4004, 0.3594, 0.2833], ["O", "4a", 0.4024, 0.1401, 0.783], ["O", "4a", 0.4154, 0.3941, 0.789], ["O", "4a", 0.4165, 0.1164, 0.9772], ["O", "4a", 0.417, 0.1063, 0.2887], ["O", "4a", 0.4172, 0.2438, 0.3846], ["O", "4a", 0.4168, 0.2534, 0.8845], ["O", "4a", 0.417, 0.384, 0.4771], ["O", "4a", 0.4346, 0.1312, 0.4829], ["O", "4a", 0.4348, 0.3694, 0.9824], ["O", "4a", 0.4446, 0.0021, 0.0779], ["O", "4a", 0.4468, 0.4975, 0.577]], "relaxed_in": "r²SCAN+U (U = 2.7 eV on Mo)", "starting_structure": "a measured one from the Crystallography Open Database"}, "ground_state": {"method": "r²SCAN+U", "program": "dft", "energy_above_hull_meV_per_atom": 4}, "notes_on_the_results": {"notes": ["By their coarse meshes of k-points, the list's energies can be several meV off.", "The crystal's structure is within 0.1 Å of space group Pc.", "The crystal's relaxation began in space group P2_1/c with 60 atoms in the primitive cell, and didn't keep that symmetry.", "Spins are opposed in all of the Mo7–Mo8 pairs at 5.51 Å and in all at 6.77 Å. The pairs that O bridges at over 140° are Mo–O–Mo at 3.73 Å (165 to 166°) and 3.76 Å (175 to 176°), half opposed.", "This is the lowest state found from 13 collinear starts. The list's distances and energies, per magnetic atom, are from rougher runs with fewer k-points, on the structure relaxed from parallel spins. With the two compared states relaxed and with the full k-points, this state lies 48 meV per magnetic atom below parallel spins. The list leaves out further states, from 0.0 up. The atoms that count as magnetic here are 1/8 of the Mo.", "This order ends lower than in the list, after a relaxation that shifts atoms by up to 0.13 Å.", "The electrons with a U may settle in several states, and this is the lowest that a search found in this cell. The orbitals with a U have less symmetry than the starting structure, and the atoms were free to follow. A run that starts from free atoms' orbitals, with high parallel spins, ends instead in a metal. Before DFT's relaxation, which may have begun from a structure that a learned potential had relaxed, that lies 2 meV per atom above the lowest state that a search of the orbitals finds."]}}